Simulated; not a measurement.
{"step": "BHN(CH3)2* → N(CH3)2* + BH*", "face": "Mo(321)", "about": "Part of a network of reactions for the thermal atomic layer deposition of Mo on itself. The slab was cut from the crystal at rev-vdW-DF2's lattice (a = 3.149 Å), and is 8.2 Å thick, with its lowest 45% of atoms held. It has narrow (110) terraces, between close-packed steps. In rev-vdW-DF2's tests of this slab with Cl, CO and an adatom, a finer k-mesh than the energies' moved an energy of adsorption by up to 0.02 eV (0.9%), a wider cell (where the site was the same) by 0.010 eV (0.5%), and more held layers by 0.007 eV (0.4%), where the percentages are of those energies' mean size.", "method": "Plane-wave PAW DFT in our DFT code. rev-vdW-DF2 made the structures and vibrations, from starts that learned potentials proposed, and r²SCAN+rVV10, optB88-vdW and RPBE are single points on those structures. optB88-vdW is close kin to rev-vdW-DF2, so their agreement shows little, and RPBE has no dispersion, so it binds large fragments too weakly. A star marks what is adsorbed. Each fragment is alone in its cell on a clean face, where a film that grows is crowded and rough. Energies are electronic, with no zero-point energy unless they say so. The slab is Mo66, with its lowest 30 atoms held, in a cell of 1.11 nm² by 25 Å, with a dipole correction. Its k-mesh is 2×2 shifted for structures and 3×3 for energies, which are extrapolated from a Gaussian smearing of 0.2 eV. Each energy had a search for lower electronic states. rev-vdW-DF2's also tested for a magnet, and the other methods have spin only where it found one. Wavenumbers are with the slab held still, so by the reduced mass the stretch of a bond to one of its atoms is too low, by up to about half where that atom is much the lighter. Reactants and products are each at their lowest found, and apart, from runs that aren't among those timed here. Atoms count as bonded within 1.22 times the sum of their covalent radii plus 0.1 Å, and hollows of different stacking aren't told apart.", "search": "The learned potential PET-MAD began 18 scans and 40 guesses with the bonds half made, and refined the lowest, which it also tried at 24 other places. Another learned potential climbed from 32 copies of the lowest tops. DFT tried 2 of the lowest paths, and a lower one may exist. Moves between sites and conformers are taken to be faster than the step. One calculator jumped between all these structures, which is the likely cause of any warning on its trajectory's energy.", "known_errors": ["Against 15 barriers of small molecules on Ru, Rh, Ir and NiAl, derived from measurements (three are those of functionals that match molecular beams, one of them RPBE), the mean absolute error was 0.41 eV (46% of the mean size) in rev-vdW-DF2, 0.50 (55%) in r²SCAN+rVV10, 0.35 (39%) in optB88-vdW and 0.16 (18%) in RPBE. On average rev-vdW-DF2 put the 7 from the gas 0.56 eV (77%) too low, the 5 splittings on the surface 0.29 eV (31%) too low and the 3 recombinations 0.28 eV (22%) too high. In rev-vdW-DF2, 29 differences between them of over 0.2 eV (0.87 on average) were 58% off, and 86% had the right sign. So rev-vdW-DF2 missed our pass mark (0.2 eV and 25%, with differences under 50% off and 85% right in sign). RPBE met it. Trends between faces are barely tested. No measured case had a halogen, a precursor or a large ligand, or was on Mo or a silicide.", "A random 162 steps were searched again on PET-MAD alone, about three times as hard and from another seed. In rev-vdW-DF2 its top was over 0.1 eV lower (about 14% of a typical barrier) in 24, and that much higher in 11. Only 10 of the lower ones were converged saddles that lead to the products, and those were at most 0.5 eV lower.", "As a test of the program alone, VASP made r²SCAN+rVV10 single points on the same structures for 1099 steps of smaller fragments without spin. Its barriers differed from our DFT code's by a mean 0.004 eV (0.6% of their mean size), and by at most 0.03."], "outcome": "The top is a saddle that was converged on DFT's forces, with a negative curvature along its mode. DFT relaxations from its two sides gave the structures before and after it. Those could stop at 0.05 eV/Å, so either may be a shelf and no true minimum.", "top_above_the_reactants_eV": {"rev-vdW-DF2": 0.88, "r²SCAN+rVV10": 0.91, "optB88-vdW": 0.86, "RPBE": 0.74, "range": "0.17 eV, 20% of their mean size (0.05 eV without RPBE)"}, "reaction_energy_eV": {"rev-vdW-DF2": -0.25, "r²SCAN+rVV10": -0.31, "optB88-vdW": -0.3, "RPBE": -0.42, "range": "0.17 eV, 53% of their mean size (0.06 eV without RPBE)", "signs": "agree"}, "rates": {"about": "By transition-state theory, at kT/h over the highest in free energy of the top and the two sides, with no tunnelling, diffusion or count of equivalent paths. Where two fragments meet, a constant is per site, and is to be multiplied by both coverages. The adsorbate's atoms vibrate harmonically on a rigid slab, with imaginary modes and those under 50 cm⁻¹ raised to that, which understates the entropy of what is loosely bound.", "°C": [200, 300, 400], "forward": {"rev-vdW-DF2_zero_point_change_to_the_top_eV": -0.08, "rev-vdW-DF2_prefactor_over_the_top_at_300_°C_per_s": "2.6e+13", "log10_rate_constant_per_s": {"rev-vdW-DF2": [4.8, 6.4, 7.5], "r²SCAN+rVV10": [4.5, 6.1, 7.2], "optB88-vdW": [5.0, 6.6, 7.6], "RPBE": [6.3, 7.6, 8.5], "range": [1.8, 1.5, 1.3], "range_without_RPBE": [0.5, 0.5, 0.4]}}, "backward": {"rev-vdW-DF2_zero_point_change_to_the_top_eV": -0.03, "rev-vdW-DF2_prefactor_over_the_top_at_300_°C_per_s": "9.1e+12", "log10_rate_constant_per_s": {"rev-vdW-DF2": [1.2, 3.2, 4.7], "r²SCAN+rVV10": [0.2, 2.5, 4.0], "optB88-vdW": [0.9, 3.0, 4.5], "RPBE": [0.8, 2.9, 4.4], "range": [1.0, 0.7, 0.7], "range_without_RPBE": [1.0, 0.7, 0.7]}}}, "in_rev-vdW-DF2": {"apart": {"BHN(CH3)2*": "B to 4 Mo; H to 1 Mo; N to 1 Mo", "BH*": "B to 4 Mo; H to 1 Mo", "N(CH3)2*": "N to 2 Mo"}, "along_the_path": {"before": {"eV_against_the_top_on_the_structures_mesh": -0.89, "parting_B1–N3_Å": 1.53, "bonded": "B to 4 Mo; H to 1 Mo; N to 1 Mo"}, "top": {"eV_against_the_top_on_the_structures_mesh": 0.0, "parting_B1–N3_Å": 2.32, "bonded": "B to 4 Mo; H to 1 Mo; N to 1 Mo"}, "after": {"eV_against_the_top_on_the_structures_mesh": -1.13, "parting_B1–N3_Å": 3.38, "bonded": "B to 4 Mo; H to 1 Mo; N to 2 Mo"}}, "at_the_top": {"bonds_to_the_slab_Å": {"B1–Mo(s)": [2.2, 2.21, 2.34, 2.34], "H2–Mo(s)": [2.01], "N3–Mo(s)": [2.04]}, "own_bonds_Å": {"B1–H2": 1.28, "N3–C4": 1.45, "N3–C8": 1.46}, "bader_charge_e": -0.99, "bader_charges_e": {"B1": -0.07, "N3": -1.04, "C4": 0.34, "C8": 0.33}, "work_function_eV": {"clean": 4.45, "with_it": 3.91}, "d_band_centre_of_the_bonded_atoms_when_clean_eV": -0.2, "largest_move_of_a_slab_atom_Å": 0.22, "wavenumbers_cm-1": "155i 50 85 128 170 219 233 274 308 460 485 508 526 906 1006 1025 1040 1087 1121 1190 1369 1377 1388 1399 1415 1433 1971 2830 2850 2897 2907 2935 2938", "structure_Å": "B1 0.00 0.00 0.25; H2 0.83 0.54 1.06; N3 -0.80 -1.26 2.02; C4 -1.52 -0.25 2.78; H5 -2.04 -0.71 3.64; H6 -2.28 0.26 2.16; H7 -0.83 0.53 3.16; C8 0.32 -1.79 2.79; H9 1.05 -0.99 3.03; H10 -0.04 -2.24 3.74; H11 0.86 -2.57 2.22; Mo(s) 0.80 -1.36 -1.47; Mo(s) -1.26 0.54 -1.49; Mo(s) 1.70 1.06 -0.67; Mo(s) -1.16 -2.03 0.16"}}, "run_times": ["a search for a fragment's poses with the learned potential PET-MAD (77 atoms): 318 s on 16 vCPUs (Intel Xeon).", "a search for a step's saddles with the learned potential PET-MAD (77 atoms): 679 s on 16 vCPUs (Intel Xeon).", "rev-vdW-DF2 search for a saddle and its ends in our DFT code, with the learned potential PET-MAD choosing the steps (77 atoms): 817 s on 16 vCPUs (AMD EPYC).", "rev-vdW-DF2 relaxation of a slab in our DFT code (66 atoms): 29 s on 16 vCPUs (AMD EPYC).", "rev-vdW-DF2 single point on a slab in our DFT code, with a search for lower electronic states, 3 runs (66 to 77 atoms): 16 to 453 s each on 16 vCPUs (AMD EPYC).", "r²SCAN+rVV10 single point on a slab in our DFT code, with a search for lower electronic states, 2 runs (66 to 77 atoms): 117 to 238 s each on 16 vCPUs (AMD EPYC, Intel Xeon).", "optB88-vdW single point on a slab in our DFT code, with a search for lower electronic states, 2 runs (66 to 77 atoms): 36 to 54 s each on 16 vCPUs (AMD EPYC).", "RPBE single point on a slab in our DFT code, with a search for lower electronic states, 2 runs (66 to 77 atoms): 34 to 121 s each on 16 vCPUs (AMD EPYC, Intel Xeon).", "searches for saddles and their ends with a learned potential, and not DFT (77 atoms): 38 s on one shared H100.", "rev-vdW-DF2 force constants of an adsorbate by finite differences in our DFT code, 2 runs (77 atoms): 735 to 1,692 s each on 16 vCPUs (Intel Xeon)."]}